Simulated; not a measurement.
{"film": "amorphous In–Ga–Zn oxide (In:Ga:Zn = 2:3:1)", "defect": "an oxygen vacancy", "method": "Plane-wave PAW DFT in VASP 6.6.1, with the potentials In_d, Ga_d_GW, Zn, O and H, at 450 eV, in a periodic amorphous cell of about 72 metal atoms, made self-consistent at the one k-point (¼, ¼, ¼). Each run begins with a rough one in PBEsol, which in a charged cell gives a BRMIX warning, as it starts from neutral atoms. Every run is a single point at a structure that r²SCAN relaxed in our DFT code, in a cell that a learned potential had quenched. A defect's structure is a minimum from a search about one site. It needn't be the lowest there, nor its charge the stable one. The cell has one defect for about 100 O, and a uniform background cancels any charge. Its O are matched to the perfect film's by the least movement, which also names any vacant site, and a distance from the defect is from the nearest of that site and its H. r²SCAN and LAK are meta-GGAs, and HSE06 is a screened hybrid. A shift is a core electron's binding energy, as XPS sees it, less its element's mean in the perfect cell. An initial-state shift has no hole, and is that of the depth of r²SCAN's 1s level, for the metals too. A shift with the hole comes from the cost in total energy of taking an electron from one atom's O 1s, In 3d, Ga 2p or Zn 2p shell and out of the cell, while the valence electrons relax, without spin, and the atoms and the other core electrons are held. That cost less the 1s level's depth is set against its mean over eight O, or two atoms of that metal, drawn at random from the perfect cell, and the difference is added to the initial-state shift. A defect's cell is aligned with the perfect one on the levels of the half of the atoms that lie furthest from the defect. The atoms described are any hydroxyl's O, the nearest metal to any H on metal and, where electrons are trapped, the nearby metal or pair of metals whose spheres gain most s electrons in r²SCAN. Beside an H, those must also match the metals that hold the electrons in our DFT code. If that leaves no O or no metal, the most changed one is added, which is that within 4 Å whose 1s level the defect moves most, up or down. In, Ga and Zn count as bonded to O within 2.65, 2.35 and 2.5 Å, and to H within 2.45, 2.2 and 2.25, and H to O within 1.3.", "film's_making": "The film is modelled by 8 cubic, periodic and stoichiometric cells of 174 atoms, with no surface and no hydrogen of their own. A learned potential cooled each from a melt, at 10 K/ps from 1,900 to 700 K, at no pressure. r²SCAN relaxed the cells to zero pressure, though a cube keeps a shear stress of about 1 GPa, and aged them: it put a vacancy (neutral, and +2) or a proton at each O, or a hydride beside each metal atom, relaxed, undid that and relaxed again, and kept any form that was over 0.04 eV lower with no O–O or metal–metal bond. A wider search can still find lower ones. A sputtered or ALD film isn't made so, and its structure may differ.", "known_errors": "An initial-state shift can have the wrong sign beside a defect: in our first 450 or so defects, r²SCAN's hole added 0.4 to 1.0 eV at a hydroxyl, and took 0.3 to 1.0 eV from a metal with trapped electrons, 0.2 ± 0.1 from a hydride's metal and 0.1 ± 0.2 from an O beside a vacancy. Beside a charged defect that was alone, with no free carriers, the shifts would be roughly 0.2 eV higher for each positive charge and lower for each negative one, which can be 100% of them, and that isn't added. The few drawn atoms leave the zero of the shifts with a hole unsure by about 0.04 eV, or 8% of a shift of 0.5 eV. In five defects' cells, a cutoff of 600 eV or four k-points moved r²SCAN's shifts by at most 0.01 eV, or 2% of their mean size. Between gases, such shifts were within about 5% of those of PySCF with all electrons, though each metal had only two or three gases. No larger cell was tried, and no second code has repeated a film.", "lab_check": "Against hydroxyls' measured O 1s shifts in eight crystalline hydroxides and oxyhydroxides, r²SCAN's were 14% (0.16 eV) off on average, mostly too small, which passes our bar of 25%. LAK's and HSE06's were 12% off. In amorphous InGaZnO₄, ZnGa₂O₄ and ZnAl₂O₄, seven separations of O 1s from a metal's line, less the same in that metal's own oxide, were 92% (0.23 eV) off in r²SCAN, which misses that bar, though the sources themselves scatter by 0.1 to 0.3 eV. The shifts of metal–metal bonds in GaSe and InSe had the right sign and were 33% too small, but are too few for a test. No shift at a vacancy or a hydride was checked.", "series": "XPS shifts: oxygen vacancies in amorphous In–Ga–Zn oxide (In:Ga:Zn = 2:3:1)", "cell": {"name": "cell 5, site 122", "atoms_with_no_defect": "In24 Ga36 Zn12 O102", "side_Å": 12.95, "film's_density_g/cm³": 5.81}, "charge": "+2", "metals_about_the_vacant_site_in_the_perfect_film": "In4", "atoms_within_4_Å_of_the_defect_or_described_below,_by_their_numbers_in_this_cell,_xyz_in_Å": "the vacant site: 0.00 0.00 0.00; O 154: -0.49 1.14 -1.39; In 22: 1.39 0.25 -1.36; O 164: 1.48 -1.40 -0.05; In 20: 0.89 0.44 2.02; O 166: -0.40 -1.09 2.02; In 8: -2.17 0.88 -0.12; In 4: -0.43 -2.30 0.26; O 168: 2.03 1.47 0.61; O 100: -2.31 -1.26 -0.30; O 85: -2.64 0.79 2.06; O 99: 1.00 -0.68 -3.27; O 125: -2.01 2.91 0.60; O 88: -0.97 -3.19 -1.57; O 80: -0.08 1.73 3.32; Ga 53: 1.88 3.30 0.14; O 82: -2.16 -0.72 -3.14; O 161: 3.07 1.22 -2.05; Ga 26: -2.41 -2.25 -2.21; Ga 28: 3.20 -2.32 -0.41; O 171: 2.56 -0.43 3.02", "about_this_form": ["The film doesn't go back once this defect is undone, so its changes include a lasting rearrangement."], "atoms": [{"line": "O 1s of atom 168", "is": "the most changed O within 4 Å", "neighbours_(and_how_many_O_each_metal_has)": "Ga at 1.90 Å (4 O), Zn at 2.03 Å (4 O), In at 2.08 Å (4 O), In at 2.41 Å (5 O)", "from_the_defect_Å": 2.58, "in_the_perfect_film": "Ga at 1.82 Å (4 O), Zn at 1.94 Å (4 O), In at 2.13 Å (5 O)", "moved_from_there_Å": 0.28, "initial-state_shift_in_r²SCAN_eV": 0.97, "of_which_the_change_from_the_perfect_film_eV": 0.8, "shift_with_the_hole_eV": {"r²SCAN": 0.79, "LAK": 0.79, "HSE06": 0.84}}, {"line": "Ga 2p of atom 28", "is": "the most changed metal within 4 Å", "neighbours": "O at 1.87, 1.96, 1.97, 1.98 and 2.05 Å; nearest metal In at 3.04 Å", "from_the_defect_Å": 3.98, "in_the_perfect_film": "O at 1.84, 1.86, 1.88 and 1.94 Å; nearest metal Ga at 2.84 Å", "moved_from_there_Å": 0.43, "initial-state_shift_in_r²SCAN_eV": 0.43, "of_which_the_change_from_the_perfect_film_eV": 0.44, "shift_with_the_hole_eV": {"r²SCAN": 0.36, "LAK": 0.41, "HSE06": 0.38}}], "other_atoms_within_4_Å": {"columns": "the atom (and its neighbours), its distance from the defect in Å, its initial-state shift in r²SCAN, and the change in that from the perfect film, in eV", "rows": ["O 154 (In3, was In4) 1.86 -0.11 0.34", "In 22 (5 O) 1.96 0.22 -0.17", "O 164 (In2Ga, was InGa2) 2.04 0.33 0.07", "In 20 (4 O, was 5 O) 2.25 0.74 0.43", "O 166 (In3, was In3Zn) 2.33 0.05 0.20", "In 8 (5 O, was 6 O) 2.34 0.20 0.20", "In 4 (5 O, was 6 O) 2.36 0.13 -0.02", "O 100 (In2Ga2) 2.64 0.15 0.20", "O 85 (In4) 3.44 0.15 -0.11", "O 99 (InGa2) 3.49 0.27 -0.04", "O 125 (In3Zn) 3.58 -0.03 -0.10", "O 88 (InGaZn) 3.68 -0.71 0.09", "O 80 (In2Ga) 3.74 0.34 -0.05", "Ga 53 (4 O) 3.80 -0.23 -0.12", "O 82 (InGa2) 3.88 -0.16 0.17", "O 161 (In2Ga) 3.89 0.01 0.19", "Ga 26 (5 O) 3.97 -0.54 0.08", "O 171 (InGa2Zn) 3.98 1.19 0.18"]}, "initial-state_shifts_in_r²SCAN_of_the_cell's_101_O": {"mean_change_from_the_perfect_film_of_the_13_within_4_Å_eV": 0.15, "greatest_eV": {"here": 1.19, "at_the_same_sites_in_the_perfect_film": 1.01}, "number_over_+0.8_eV": {"here": 4, "at_the_same_sites_in_the_perfect_film": 2}}, "rough_addition_to_the_shifts_beside_the_defect_if_it_were_alone,_with_no_background_or_free_carriers,_as_a_point_charge_in_the_film's_calculated_static_permittivity_eV": 0.4, "mean_seconds_for_one_hole_on_16_vCPUs,_with_the_last_two_starting_from_r²SCAN's_orbitals": {"the start in PBEsol": 280, "r²SCAN": 432, "LAK": 469, "HSE06": 2814}, "run_times": ["r²SCAN ground state, with core levels and field gradients, in VASP, 2 runs (173 to 174 atoms): 733 to 768 s each on 16 vCPUs (AMD EPYC, Intel Xeon).", "single points with a core hole in r²SCAN, then LAK, then HSE06, in VASP, 2 runs (173 atoms): 3,974 to 4,019 s each on 16 vCPUs (Intel Xeon).", "LAK ground state, with core levels and field gradients, in VASP (173 atoms): 708 s on 16 vCPUs (Intel Xeon).", "HSE06 ground state, with core levels and field gradients, in VASP (173 atoms): 3,447 s on 16 vCPUs (Intel Xeon)."]}